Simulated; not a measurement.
{"formula": "AuScSe2", "space_group": "R-3m", "property": "refractive index and optical absorption", "method": {"name": "r²SCAN+rVV10 by independent particles, moved to HSE06's gap, without excitons, local fields, phonons or spin–orbit coupling", "program": "dft", "known_error": "In our tests on 54 crystals with direct gaps over 1.2 eV, it missed the refractive index measured below the gap by 3% on average, while Abbe numbers were about a quarter too high, and absorption near the edge was often only half the measured."}, "notes": ["If p, d or f levels of Au form a band edge, spin–orbit coupling mixes them, which can brighten a weak or forbidden transition, though not one that parity forbids, and can shrink the spread between polarisations.", "The onsets share the error of HSE06's gap. In our tests on 150 semiconductors to which it gave 1 to 4 eV, HSE06 missed the measured gap by 0.3 eV on average, and was up to about 1 eV too narrow in ionic ones.", "The remaining notes are on the crystal's structure and ground state.", "With spin–orbit coupling a gap in r²SCAN+rVV10 is usually too narrow, so it needn't be nearer the real one than the gap without."], "caution": "Some of these results are doubtful; see the notes after them.", "structure": {"cell": {"a": 3.918, "c": 23.101}, "sites": [["Au", "3a", 0, 0, 0], ["Sc", "3b", 0, 0, 0.5], ["Se", "6c", 0, 0, 0.1038]], "relaxed_in": "r²SCAN+rVV10", "starting_structure": "a calculated one from the Alexandria database"}, "values": {"refractive_index_at_long_wavelengths": 2.72, "electronic_permittivity": 7.38, "refractive_index_at_589_nm": 3.06, "refractive_index_at_589_nm_by_polarisation": {"across c": 2.94, "along c": 3.28}, "birefringence_at_long_wavelengths": 0.347, "birefringence_at_589_nm": 0.336, "abbe_number": null, "onset_of_direct_absorption_at_1_per_μm_eV": 2.47, "onset_above_band_gap_eV": 0.93, "onset_of_direct_absorption_at_10_per_μm_eV": 2.81, "direct_absorption_at_589_nm_per_μm": 0, "efficiency_of_an_ideal_solar_cell_0.5_μm_thick_by_direct_absorption_percent": 7.4}, "ground_state": {"method": "r²SCAN+rVV10", "program": "dft", "energy_above_hull_meV_per_atom": 106, "magnetic_order": "none"}, "notes_on_the_results": {"notes": ["Every transition is moved up by 0.65 eV, which makes the least direct gap 2.22 eV, as in HSE06. The band gap in HSE06 is 1.54 eV, and without phonons nothing is absorbed between the two.", "The transition across r²SCAN+rVV10's least direct gap, at Γ, is forbidden or nearly so: its Kane energy 2|p|²/m is under 0.01 eV. The first transition at that point whose mean Kane energy is 1 eV or more lies 0.97 eV higher.", "Some polarisation reaches 1 per μm at 2.46 eV, and at 2.97 eV all of them do, a spread of 0.52 eV. By axis, it is first reached at 2.46 eV across c and 2.97 eV along c.", "Up to 9 eV, the mean ε₂, smoothed by 0.1 eV, has peaks of 9.5 at 3.2 eV and 11 at 5.3 eV.", "The mean index rises by 0.4872 from 656 to 486 nm, for an Abbe number of 4.2, which doesn't count, since the crystal absorbs at or near those wavelengths.", "Sunlight (AM1.5G) offers 27.7 mA/cm² above the band gap of 1.54 eV, of which a film 500 nm thick on a mirror, with no reflection at its front, absorbs 6.7 by direct transitions. With only the radiative loss of a perfect absorber with that gap, a film's efficiency would be 7.4%. With so indirect a gap a real film also absorbs with a phonon's help, as silicon does, and could be far more efficient.", "Spin–orbit coupling, which is left out, narrows the least direct gap by 0.15 eV, and may move the onsets by as much. The absorption at 589 nm could then be much stronger.", "The remaining notes are on the crystal's structure and ground state.", "At its size, the gap in r²SCAN+rVV10 is typically 20 to 40% too narrow, by our tests, and can be under half the real one."]}, "run_times": {"this_property": ["HSE06 single point with band energies (4 atoms, 196 k-points, bands at 4 k-points): 21 s on 16 vCPUs (AMD EPYC).", "r²SCAN+rVV10 single point with independent-particle optics (4 atoms, 432 k-points, 56 bands, k·p interpolation between the k-points): 16 s on 4 vCPUs (AMD EPYC).", "r²SCAN+rVV10 single point with independent-particle optics (4 atoms, 432 k-points, 1 k-point for the optics, 13 empty bands): 8 s on 4 vCPUs (AMD EPYC).", "Together these used 7.2 vCPU-minutes."]}}